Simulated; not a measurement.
{"property": "hyperfine couplings of a paramagnetic defect, as ESR and ENDOR would see them", "host": "polar orthorhombic HfO₂", "formula": "HfO2", "defect": "a vacancy of Hf", "symbol": "v_Hf", "charge": -3, "spin_S": "1/2", "method": "Every coupling is calculated by DFT, and not measured, in the plane-wave PAW program VASP 6.6.1 (a patched build), with the tensors as in Szász, Hornos, Marsman and Gali (Phys. Rev. B 88, 075202). Each is under its method's name: the screened hybrid HSE06; DD-PBE0, an unscreened hybrid with a share of 1/ε∞ = 0.212 of exact exchange (with ε∞ from r²SCAN in our DFT code); the meta-GGA r²SCAN; or the GGA PBEsol. With less exact exchange a trapped carrier tends to spread further. The cell has 144 sites, on r²SCAN's lattice from our DFT code, with the Γ point alone, a cutoff of 400 eV and the PAW files Hf_sv and O. The starting structure and the spin came from an earlier search over sites, shapes and spins, in r²SCAN and HSE06 in our DFT code. HSE06 relaxed it at that spin, aiming at forces under 0.05 eV/Å. Each method was then made self-consistent at that one structure and spin, from HSE06's orbitals. The contact term includes VASP's perturbative term for the core's polarisation at O, which VASP finds with a GGA's potential in every method. It leaves out the frozen core's polarisation at Hf. No quadrupole coupling is given for Hf, as the field gradient there depends too much on the PAW file or on spin–orbit coupling. The calculation is scalar-relativistic, with no spin–orbit coupling, and so has no g shift and no orbital term. It has no vibrations either. Nuclear spins, moments and abundances are from EasySpin's table, after Stone (IAEA INDC(NDS)-0658 and 0650).", "lab_check": "For nuclei other than transition-metal guests' own, the method passed its check against 73 measured couplings of 45 centres: HSE06's median error in a coupling's size was 7%, with 65 within 30%. DD-PBE0's was 7%, r²SCAN's 10% and PBEsol's 19%. HSE06's median error in 16 measured quadrupole couplings' sizes was 8%, and 58 of 71 centres had the point group of their source's model. Signs weren't checked, and many of the measured values were read from abstracts or from others' tables. Another 8 measured centres have no finished calculation.", "known_error": "In tests in HSE06 on a few centres, the largest coupling of the atom with the most spin changed by up to 7% in a cell twice as large (5 centres, in SiC, AlN, Si₃N₄ and HfO₂), by up to 3% with a higher cutoff and finer grids (9 centres), and by under 1% when relaxed further (10). In the first two of those tests, weaker couplings changed by up to 11% and 6%. All of those were at the Γ point. For five more centres in smaller cells of InGaZnO₄, In₂O₃ and ZnO, three of them at a mean-value point, the higher cutoff and finer grids changed none by over 4%. In narrower gaps the spin reaches further, and the errors are larger: for Se⁺ in Si, in PBEsol, 512 sites on a mesh changed the nearest Si's coupling by about 20%, and a weaker one by over a factor of two. Each PAW file was tested on a few small radicals or free ions, against all-electron X2C in PySCF in the same functional, with the coupling's operator by our own code. Each isotope below has VASP's error in a for the worst test with s-like spin, and for the worst with pure p or d spin, whose a comes from polarisation alone, where there was such a test. Those errors are percentages of the all-electron HSE06 value, and a positive one lies on the side away from zero. With p or d spin, much of r²SCAN's and PBEsol's difference from HSE06 in a is this error in the core's treatment, so b and the atoms' spins compare the functionals more fairly. The field gradients weren't tested in that way. Quadrupole couplings of B, Zn, Ga, Ge and In may be somewhat off. Searching 61 defects again, with three times the random moves, found a lower state at 7 of their 183 stable charges (4%).", "definitions": "Couplings are for H = S·A·I, with the state's whole spin S, and include the sign of the isotope's magnetic moment. The isotropic part a is the contact term. The axial part b is half of the dipolar principal value of largest size, so an axial tensor has a + 2b along its axis and a − b across it. At g = 2, 28.0 MHz splits a line by 1 mT. Vzz is the electric field gradient's principal value of largest size, and η is |Vxx − Vyy|/|Vzz|. In the methods other than HSE06, b and Vzz are from the principal values whose axes lie nearest to HSE06's. An atom's spin is the net spin, in electrons, of all the space that is nearer to it than to any other atom, so a vacancy's is shared among its neighbours. The parts by angular momentum are those within its PAW sphere, which misses much of a diffuse orbital and can take in some of a neighbour's. Places are in Å from the defect's middle. They and the axes are in the Cartesian frame of the primitive cell below. A small v is a vacancy.", "notes": ["In the search this charge was never the lowest, at any Fermi level in the gap, so it would be seen only out of equilibrium, as after light or irradiation.", "In the search for starts this host's cell held electrons even around isovalent Zr, so a weakly held electron may be partly the host's own."], "structure_in_HSE06": {"in_words": "A 7-fold site of Hf is empty.", "atoms_as_element_x_y_z_spin": ["O 0.85 1.99 -0.67 0.81", "O 1.55 -1.03 1.31 0.00", "O -1.81 1.11 -0.88 0.01", "O -1.30 -1.47 1.35 0.00", "O -1.26 -1.55 -1.39 0.00", "O 1.71 -1.12 -1.39 0.00", "O -0.52 0.96 2.27 0.00"]}, "spin_on_all_atoms_by_element": {"HSE06": {"Hf": -0.02, "O": 1.02}, "DD-PBE0": {"Hf": -0.02, "O": 1.02}, "r²SCAN": {"Hf": -0.02, "O": 1.02}, "PBEsol": {"Hf": -0.01, "O": 1.01}}, "isotopes": {"¹⁷O": {"I": "5/2", "γ/2π_MHz/T": -5.774, "Q_barn": -0.0256, "natural_abundance_percent": 0.038, "tests_on_radicals": {"with s-like spin": {"all_electron_a_in_HSE06_MHz": -275, "VASP's_error_percent": {"HSE06": 3, "r²SCAN": 15, "PBEsol": 6}}, "with pure p spin": {"all_electron_a_in_HSE06_MHz": -58.8, "VASP's_error_percent": {"HSE06": 5, "r²SCAN": 69, "PBEsol": 19}}, "VASP's_error_in_b_in_HSE06_percent": 2}}, "¹⁷⁷Hf": {"I": "7/2", "γ/2π_MHz/T": 1.728, "Q_barn": 3.37, "natural_abundance_percent": 18.6, "tests_on_radicals": {"with pure d spin": "none", "with s-like spin": {"all_electron_a_in_HSE06_MHz": 511, "VASP's_error_percent": {"HSE06": 10, "r²SCAN": 10, "PBEsol": 12}}, "VASP's_error_in_b_in_HSE06_percent": -7}}}, "about_the_shells": "No symmetry was imposed on the runs. The approximate point group has those of the crystal's operations that keep the nearby atoms within 0.07 Å (0.2 Å in a flexible network, if its bonds match), and the main spins and their couplings within 15%, in HSE06 or on a mesh if one was run. Spins and tensors are averaged over it, since the supercell and its k-point often have less symmetry than the defect. Where they split like nuclei by more than that, the group found is too low. A shell is the nuclei of one element that lie about as far from the defect's middle and whose principal values match within about 5% of the largest, by symmetry or by chance. Its values are their mean, and its place, neighbours and axis are those of one of them. Only the defect's own atoms, those with the most spin and the most strongly coupled are given, and none that lies nearly as close to the defect's image in the next cell. The values are for one frozen structure, whose spin can be gathered on fewer atoms than ESR finds. A real centre that hops or tunnels between like distortions shows their average, and one on another of the host's sites may differ.", "approximate_point_group": "C1", "shells": [{"nucleus": "¹⁷O", "count": 1, "role": "the one with the most spin in HSE06", "place_Å": "0.85 1.99 -0.67", "neighbours": "2 Hf at 2.11 to 2.12 Å and 1 O at 2.20 Å", "spin_on_each_atom": {"HSE06": 0.807, "DD-PBE0": 0.794, "r²SCAN": 0.765, "PBEsol": 0.67}, "spin_in_its_sphere_in_HSE06": {"s": 0.012, "p": 0.662}, "isotropic_a_MHz": {"HSE06": -46.4, "DD-PBE0": -43.0, "r²SCAN": -92.8, "PBEsol": -26.3}, "core's_part_of_a_in_HSE06_MHz": 106, "axial_b_MHz": {"HSE06": -123, "DD-PBE0": -121, "r²SCAN": -118, "PBEsol": -101}, "principal_values_in_HSE06_MHz": [-292, 77.5, 75.6], "axis_of_b_in_HSE06": "0.20 0.96 -0.18", "quadrupole_coupling_eQVzz/h_MHz": {"HSE06": -13.4, "DD-PBE0": -13.2, "r²SCAN": -12.6, "PBEsol": -10.4}, "η_in_HSE06": 0.3}, {"nucleus": "¹⁷O", "count": 1, "place_Å": "1.58 3.98 -1.25", "from_the_nearest_atom_with_the_most_spin_Å": 2.2, "neighbours": "4 Hf at 2.16 to 2.27 Å and 1 O at 2.20 Å", "spin_on_each_atom": {"HSE06": 0.173, "DD-PBE0": 0.179, "r²SCAN": 0.187, "PBEsol": 0.213}, "spin_in_its_sphere_in_HSE06": {"s": 0.008, "p": 0.151}, "isotropic_a_MHz": {"HSE06": -53.8, "DD-PBE0": -51.7, "r²SCAN": -59.9, "PBEsol": -39.9}, "core's_part_of_a_in_HSE06_MHz": 24.9, "axial_b_MHz": {"HSE06": -29.7, "DD-PBE0": -30.6, "r²SCAN": -31.9, "PBEsol": -34.4}, "principal_values_in_HSE06_MHz": [-113, -24.2, -24.0], "axis_of_b_in_HSE06": "0.37 0.90 -0.21", "quadrupole_coupling_eQVzz/h_MHz": {"HSE06": -2.37, "DD-PBE0": -2.49, "r²SCAN": -2.62, "PBEsol": -3.04}, "η_in_HSE06": 0.65}, {"nucleus": "¹⁷⁷Hf", "count": 1, "place_Å": "0.29 2.68 -2.60", "from_the_nearest_atom_with_the_most_spin_Å": 2.12, "neighbours": "7 O at 2.00 to 2.27 Å", "spin_on_each_atom": {"HSE06": -0.009, "DD-PBE0": -0.009, "r²SCAN": -0.01, "PBEsol": -0.007}, "spin_in_its_sphere_in_HSE06": {"s": -0.001, "d": -0.009}, "isotropic_a_MHz": {"HSE06": -22.3, "DD-PBE0": -21.8, "r²SCAN": -21.6, "PBEsol": -19.0}, "axial_b_MHz": {"HSE06": -0.7, "DD-PBE0": -0.69, "r²SCAN": -0.66, "PBEsol": -0.62}, "principal_values_in_HSE06_MHz": [-23.7, -22.2, -21.1]}, {"nucleus": "¹⁷⁷Hf", "count": 1, "place_Å": "2.98 5.04 -2.51", "from_the_nearest_atom_with_the_most_spin_Å": 4.15, "neighbours": "7 O at 2.00 to 2.31 Å", "spin_on_each_atom": {"HSE06": 0.007, "DD-PBE0": 0.007, "r²SCAN": 0.007, "PBEsol": 0.008}, "spin_in_its_sphere_in_HSE06": {"p": 0.002, "d": 0.004}, "isotropic_a_MHz": {"HSE06": 17.1, "DD-PBE0": 17.6, "r²SCAN": 17.8, "PBEsol": 16.3}, "axial_b_MHz": {"HSE06": 3.03, "DD-PBE0": 3.19, "r²SCAN": 3.4, "PBEsol": 4.31}, "principal_values_in_HSE06_MHz": [23.2, 14.2, 14.0], "axis_of_b_in_HSE06": "0.76 0.31 -0.57"}, {"nucleus": "¹⁷⁷Hf", "count": 1, "place_Å": "2.70 2.68 0.07", "from_the_nearest_atom_with_the_most_spin_Å": 2.11, "neighbours": "7 O at 2.02 to 2.24 Å", "spin_on_each_atom": {"HSE06": -0.011, "DD-PBE0": -0.011, "r²SCAN": -0.011, "PBEsol": -0.009}, "spin_in_its_sphere_in_HSE06": {"s": -0.001, "d": -0.012}, "isotropic_a_MHz": {"HSE06": -21.1, "DD-PBE0": -20.5, "r²SCAN": -19.8, "PBEsol": -16.7}, "axial_b_MHz": {"HSE06": 1.02, "DD-PBE0": 1.06, "r²SCAN": 1.1, "PBEsol": 1.43}, "principal_values_in_HSE06_MHz": [-22.4, -21.7, -19.0], "axis_of_b_in_HSE06": "0.85 0.53 -0.04"}, {"nucleus": "¹⁷⁷Hf", "count": 1, "place_Å": "0.01 5.01 0.01", "from_the_nearest_atom_with_the_most_spin_Å": 3.2, "neighbours": "7 O at 2.03 to 2.26 Å", "spin_on_each_atom": {"HSE06": -0.003, "DD-PBE0": -0.003, "r²SCAN": -0.003, "PBEsol": -0.003}, "spin_in_its_sphere_in_HSE06": {"d": -0.002}, "isotropic_a_MHz": {"HSE06": -2.98, "DD-PBE0": -2.97, "r²SCAN": -3.32, "PBEsol": -3.5}, "axial_b_MHz": {"HSE06": -0.13, "DD-PBE0": -0.13, "r²SCAN": -0.16, "PBEsol": -0.15}, "principal_values_in_HSE06_MHz": [-3.23, -2.89, -2.81], "axis_of_b_in_HSE06": "-0.66 0.21 0.72"}], "agreement_between_methods": {"about": "Each is against HSE06. The overlap is 1 − Σ|s − s′|/Σ(|s| + |s′|) over all atoms, and is 1 where their spins are the same. The counts and the mean are over the shells above that have a principal value of 5 MHz or more in HSE06, and the mean is of the changes' sizes, in the principal value whose axis lies nearest to that of HSE06's largest. DD-PBE0 has nearly HSE06's share of exact exchange in this host, so their agreement is little test.", "DD-PBE0": {"overlap_of_the_atoms'_spins": 0.99, "shells_with_the_same_sign_of_a": "5 of 5", "same_strongest_shell": true, "mean_change_in_the_largest_principal_value_percent": 2}, "r²SCAN": {"overlap_of_the_atoms'_spins": 0.96, "shells_with_the_same_sign_of_a": "5 of 5", "same_strongest_shell": true, "mean_change_in_the_largest_principal_value_percent": 7}, "PBEsol": {"overlap_of_the_atoms'_spins": 0.87, "shells_with_the_same_sign_of_a": "5 of 5", "same_strongest_shell": true, "mean_change_in_the_largest_principal_value_percent": 13}}, "host_crystal": {"space_group": "Pca2_1", "primitive_cell_Å": ["0.0000 5.0301 0.0000", "0.0000 0.0000 5.0588", "5.2461 0.0000 0.0000"], "supercell_matrix": [[-2, 1, -1], [1, -2, -1], [-1, -2, 1]], "nearest_image_Å": 12.4}, "run_times": ["a rough start in PBEsol or PBEsol+U, an HSE06 relaxation, and the couplings in HSE06 and then in the three other methods, in VASP (143 atoms): 3,429 s on 16 vCPUs (Intel Xeon)."]}